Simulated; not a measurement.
{"formula": "Ba2PF", "space_group": "P3m1", "property": "electric field gradients and quadrupole couplings", "method": {"name": "r²SCAN+rVV10", "program": "dft", "known_error": "In our tests on 74 crystals, 83 quadrupole couplings of various elements lay typically 10% from the measured ones, and within 25% four times in five, though small ones can be far off."}, "notes": ["The gradients are for atoms at rest. Vzz is the tensor's principal value of largest size. A coupling is the size of eQVzz/h, for the isotope's tabulated quadrupole moment Q (Stone, IAEA, INDC(NDS)-0833, 2021). A site's number counts its element's sites in the structure's order.", "The remaining notes are on the crystal's structure and ground state.", "The gap in r²SCAN+rVV10 is typically 20 to 30% too narrow, by our tests."], "structure": {"cell": {"a": 4.583, "c": 7.153}, "sites": [["Ba", "1a", 0, 0, 0], ["Ba", "1b", "1/3", "2/3", 0.4779], ["P", "1c", "2/3", "1/3", 0.217], ["F", "1a", 0, 0, 0.6343]], "relaxed_in": "r²SCAN+rVV10", "starting_structure": "a calculated one from the Alexandria database"}, "values": {"sites": {"Ba1": {"Vzz_1e21_V_per_m2": -5.77, "asymmetry": 0.0, "Vzz_axis": "along c (towards a neighbouring F)", "isotope": "137Ba", "quadrupole_coupling_size_MHz": 32.9, "highest_NQR_line_MHz": 16.5}, "Ba2": {"Vzz_1e21_V_per_m2": 11.4, "asymmetry": 0.0, "Vzz_axis": "along c", "isotope": "137Ba", "quadrupole_coupling_size_MHz": 65.1, "highest_NQR_line_MHz": 32.5}, "P": {"Vzz_1e21_V_per_m2": 1.73, "asymmetry": 0.0}, "F": {"Vzz_1e21_V_per_m2": -1.37, "asymmetry": 0.0}}}, "ground_state": {"method": "r²SCAN+rVV10", "program": "dft", "energy_above_hull_meV_per_atom": 118, "magnetic_order": "none"}, "run_times": {"this_property": ["r²SCAN+rVV10 single point with electric field gradients (4 atoms, 384 k-points): 12 s on 4 vCPUs (AMD EPYC)."]}}